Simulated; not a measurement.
{"material": "amorphous Mg₀.₆Sc₀.₄O₁.₂ on monolayer MoTe₂", "family": "amorphous insulators on monolayer channels", "design": {"channel": "MoTe2", "host": "Mg", "guest": "Sc", "share": 0.4, "nitrogen": 0}, "what": "one periodic stack of amorphous Mg₀.₆Sc₀.₄O₁.₂ and monolayer MoTe₂, with two interfaces", "formula": "Mg45Mo12Sc30H8O94Te24", "method": "A stack is periodic, with one perfect trigonal prismatic sheet of 12 formula units between the two faces of a film of the insulator. The film was melted and quenched alone by the learned potential PET-MAD, with every mass set to 25 u, and four hydrogens on each face, which extra anions balance (two H₂O in an oxide). Restraints kept it within 21 Å, the anions apart, and each hydrogen on an anion near its face. That potential, with D3's dispersion, laid the sheet on the film and set the stack's height. Then r²SCAN+rVV10 relaxed its atoms for up to about eight steps at Γ, and r²SCAN at one other k-point lined up the sheet and the film's middle by the potentials at their atoms. The insulator's edges are medians over 6 cells of the glass alone, which PET-MAD quenched and r²SCAN relaxed. They are from PBE0 with 1/ε∞ of exact exchange, in one snapshot of PET-MAD's zero-point and 300 K vibrations. The sheet is cut from the 2H crystal, as r²SCAN+rVV10 relaxes that. Its edges are the free sheet's in HSE06, each moved as spin–orbit coupling moves r²SCAN's. The code is our DFT code, but for the crystal, the spin–orbit shifts and the glass's ε∞, which are VASP's.", "check_against_measurements": {"summary": "This method failed its check, against 20 barriers for holes by photoemission on MoS₂ and WS₂ of one or more layers. A change of insulator was 1.31 eV off (root mean square), where 0.5 was allowed and predicting no change gives 1.28. The values were 1.0 eV off, and the worst, one each of TiO₂ and ZnO, 2.5 eV. Three changes of channel on silica were 0.95 eV off, against 0.57. Six conduction edges by internal photoemission were from 0.4 eV too low to 1.4 eV too high. These figures are from before hydrogen was tethered to the anions in the melt. The channel's gap, which the barrier for electrons subtracts, is unchecked, as are the density, the permittivity and the bonds.", "properties": {}}, "caveats": ["The barriers rest on the dipoles of the film's faces, which the potential and the assumed amount of hydrogen set, and the standard errors leave that out. The potential feels no long-range field, and nothing keeps a film unpolarised. So a stack's barriers are for the film's middle, between faces whose own can differ by 2 eV. An insulator that is grown on a sheet may meet it quite differently, and its screening of the sheet's gap isn't included.", "A stack has a gap if r²SCAN gives it over 0.3 eV at its one k-point. The others are averaged in, and the mean is unsound if they are the majority.", "By our own rule, a cell is partly crystallised if its cations' strongest Bragg peak is over half a perfect crystal's. Glassy ones have 0.15 to 0.4 of it, and some lie between.", "The hybrid's gaps of these glasses can miss those of real films by about 2 eV either way. Silica's is 9.9 eV against a measured 8.9 (Afanas'ev and Stesmans, 2000).", "The quick quench leaves defects in some films, such as molecules of water, or silicon with under four anions."], "this_stack": {"electron_barrier_ev": 2.787, "hole_barrier_ev": 1.711, "r2scan_gap_at_one_k_point_ev": 1.46}, "mean_of_all_stacks": {"electron_barrier_ev": 2.677, "hole_barrier_ev": 1.82, "percent_with_a_gap": 100.0}, "partly_crystallised": false, "strongest_bragg_peak_of_the_cations": 0.274, "closest_pair_across_without_hydrogen": {"atoms": "Te–O", "angstrom": 3.05}, "hydrogens_on_no_anion": 0, "oxygens_with_two_or_more_hydrogens": 0, "quench_ps": 15.6, "structure_from_learned_potential": {"lattice_angstrom": [[12.271, 0.0, 0.0], [-6.135, 10.627, 0.0], [0.0, 0.0, 25.238]], "sites_fractional": [["Mo", 0.1935, 0.6887, 0.0588], ["Te", 0.8593, 0.351, 0.9886], ["Te", 0.8617, 0.352, 0.1312], ["Mo", 0.3595, 0.0174, 0.0616], ["Te", 0.0252, 0.6862, 0.9885], ["Te", 0.028, 0.6853, 0.1314], ["Mo", 0.1941, 0.1856, 0.062], ["Te", 0.8607, 0.8522, 0.9906], ["Te", 0.8607, 0.8517, 0.1335], ["Mo", 0.3639, 0.5201, 0.0601], ["Te", 0.0279, 0.1832, 0.9894], ["Te", 0.0289, 0.1883, 0.1324], ["Mo", 0.5254, 0.8504, 0.0612], ["Te", 0.1947, 0.5192, 0.9886], ["Te", 0.1955, 0.5221, 0.1268], ["Mo", 0.5282, 0.353, 0.0617], ["Te", 0.1905, 0.0153, 0.9919], ["Te", 0.193, 0.0185, 0.1332], ["Mo", 0.6953, 0.686, 0.0616], ["Te", 0.3612, 0.3524, 0.9912], ["Te", 0.3618, 0.3535, 0.1326], ["Mo", 0.8623, 0.0191, 0.062], ["Te", 0.5293, 0.6864, 0.9894], ["Te", 0.5285, 0.6845, 0.1323], ["Mo", 0.6946, 0.1861, 0.0609], ["Te", 0.3611, 0.8533, 0.9889], ["Te", 0.3584, 0.8506, 0.132], ["Mo", 0.8609, 0.5185, 0.0602], ["Te", 0.5263, 0.1851, 0.9909], ["Te", 0.5274, 0.1854, 0.1323], ["Mo", 0.0252, 0.8508, 0.062], ["Te", 0.6936, 0.5188, 0.9899], ["Te", 0.6957, 0.5187, 0.1327], ["Mo", 0.0259, 0.3505, 0.0592], ["Te", 0.6935, 0.0172, 0.9915], ["Te", 0.6934, 0.0185, 0.1317], ["Mg", 0.8311, 0.1239, 0.4608], ["O", 0.5588, 0.7625, 0.3457], ["O", 0.6017, 0.357, 0.7323], ["Mg", 0.9741, 0.1094, 0.3641], ["O", 0.3507, 0.3791, 0.6809], ["Mg", 0.9972, 0.6685, 0.2986], ["O", 0.5874, 0.3293, 0.6137], ["Mg", 0.0606, 0.2894, 0.5085], ["O", 0.062, 0.5481, 0.3228], ["O", 0.4971, 0.8233, 0.8033], ["Mg", 0.4032, 0.8171, 0.5104], ["O", 0.242, 0.1471, 0.4767], ["O", 0.5394, 0.5761, 0.7635], ["Mg", 0.0917, 0.5945, 0.3999], ["O", 0.4375, 0.9496, 0.4625], ["Mg", 0.6717, 0.0928, 0.5685], ["O", 0.8766, 0.3969, 0.8157], ["O", 0.7949, 0.0439, 0.3496], ["Mg", 0.7184, 0.3128, 0.6535], ["Mg", 0.7999, 0.3721, 0.4044], ["O", 0.0099, 0.1935, 0.4409], ["O", 0.2211, 0.9171, 0.5308], ["O", 0.8223, 0.7105, 0.6057], ["O", 0.2891, 0.703, 0.566], ["Sc", 0.9374, 0.3887, 0.2816], ["O", 0.6266, 0.0948, 0.7588], ["O", 0.6272, 0.1245, 0.6435], ["Mg", 0.8067, 0.0169, 0.2693], ["Mg", 0.7203, 0.5213, 0.6154], ["Mg", 0.256, 0.1213, 0.3978], ["O", 0.0997, 0.3995, 0.6476], ["O", 0.6016, 0.5493, 0.6585], ["Mg", 0.1959, 0.0191, 0.6844], ["Sc", 0.6982, 0.7632, 0.6411], ["O", 0.154, 0.737, 0.8115], ["O", 0.3103, 0.431, 0.5826], ["O", 0.1275, 0.4362, 0.2485], ["O", 0.7383, 0.9382, 0.4608], ["Sc", 0.8448, 0.6902, 0.5311], ["O", 0.5762, 0.2603, 0.8304], ["O", 0.516, 0.32, 0.3238], ["Sc", 0.1143, 0.1939, 0.7537], ["Sc", 0.5673, 0.1041, 0.4317], ["Sc", 0.6465, 0.8287, 0.5317], ["Sc", 0.8777, 0.8325, 0.3042], ["O", 0.4841, 0.9865, 0.8707], ["Sc", 0.1588, 0.7478, 0.7302], ["O", 0.9297, 0.7563, 0.461], ["Sc", 0.1963, 0.8033, 0.5947], ["O", 0.7005, 0.7062, 0.4995], ["O", 0.2127, 0.7119, 0.4599], ["O", 0.4086, 0.7194, 0.2554], ["Sc", 0.6986, 0.5603, 0.7312], ["Mg", 0.7001, 0.8878, 0.386], ["O", 0.5392, 0.6952, 0.5916], ["O", 0.8622, 0.1766, 0.537], ["Sc", 0.9565, 0.752, 0.6601], ["O", 0.5501, 0.9119, 0.5574], ["O", 0.7462, 0.8322, 0.261], ["Mg", 0.5257, 0.5751, 0.4846], ["Sc", 0.1085, 0.7934, 0.4737], ["Mg", 0.8869, 0.0411, 0.8149], ["Mg", 0.6332, 0.6399, 0.3538], ["Mg", 0.4385, 0.5384, 0.637], ["O", 0.1095, 0.1954, 0.5649], ["O", 0.0469, 0.8525, 0.2866], ["O", 0.9268, 0.1693, 0.7597], ["O", 0.7917, 0.0861, 0.863], ["Mg", 0.9834, 0.3547, 0.7626], ["Mg", 0.414, 0.6385, 0.3919], ["Mg", 0.9579, 0.4992, 0.6716], ["O", 0.7795, 0.3316, 0.3263], ["O", 0.5349, 0.0438, 0.3544], ["O", 0.176, 0.3839, 0.7589], ["O", 0.8694, 0.4028, 0.6035], ["O", 0.2962, 0.2411, 0.7813], ["O", 0.9325, 0.512, 0.4441], ["Mg", 0.946, 0.2984, 0.6017], ["Mg", 0.4338, 0.2014, 0.7646], ["O", 0.3286, 0.7505, 0.3514], ["Mg", 0.7182, 0.143, 0.3251], ["O", 0.2397, 0.2426, 0.2602], ["Sc", 0.7859, 0.1287, 0.7005], ["O", 0.8846, 0.2107, 0.2584], ["Sc", 0.2426, 0.5629, 0.4863], ["O", 0.2379, 0.3883, 0.4782], ["Sc", 0.1983, 0.3623, 0.3952], ["O", 0.0691, 0.8536, 0.7269], ["O", 0.7491, 0.2095, 0.4321], ["Mg", 0.4883, 0.8702, 0.3152], ["O", 0.8217, 0.6331, 0.3195], ["O", 0.0625, 0.5424, 0.7396], ["O", 0.9733, 0.9597, 0.5189], ["Mg", 0.4886, 0.3441, 0.6713], ["O", 0.9859, 0.0469, 0.2831], ["Mg", 0.0658, 0.0762, 0.463], ["Mg", 0.9177, 0.0586, 0.5751], ["O", 0.4889, 0.394, 0.4964], ["Mg", 0.7048, 0.2899, 0.7707], ["O", 0.5457, 0.1557, 0.5302], ["Mg", 0.3641, 0.4202, 0.7577], ["O", 0.5133, 0.5448, 0.4085], ["O", 0.3207, 0.495, 0.332], ["Mg", 0.1984, 0.5129, 0.7084], ["O", 0.0577, 0.0163, 0.39], ["O", 0.6284, 0.9977, 0.267], ["O", 0.3213, 0.2999, 0.3796], ["O", 0.7934, 0.7887, 0.3813], ["Sc", 0.3899, 0.3795, 0.303], ["Mg", 0.4765, 0.0123, 0.7015], ["Sc", 0.6156, 0.9965, 0.8258], ["Sc", 0.3398, 0.8685, 0.8144], ["O", 0.0407, 0.031, 0.8047], ["Sc", 0.4544, 0.7912, 0.6258], ["O", 0.5542, 0.5463, 0.2874], ["O", 0.3385, 0.86, 0.7352], ["Mg", 0.4451, 0.1187, 0.8712], ["O", 0.854, 0.6465, 0.7891], ["O", 0.0866, 0.6838, 0.654], ["Mg", 0.1383, 0.0215, 0.5614], ["Sc", 0.0735, 0.2399, 0.265], ["O", 0.7677, 0.9013, 0.5887], ["O", 0.3373, 0.0356, 0.8071], ["O", 0.2722, 0.0516, 0.3277], ["Sc", 0.308, 0.3033, 0.5274], ["Mg", 0.3189, 0.8515, 0.4072], ["O", 0.0199, 0.6804, 0.5432], ["Sc", 0.5047, 0.3743, 0.4114], ["Sc", 0.4547, 0.1205, 0.6084], ["O", 0.7672, 0.8721, 0.7929], ["O", 0.2069, 0.5275, 0.4091], ["Mg", 0.5672, 0.7057, 0.2663], ["O", 0.4351, 0.6802, 0.4761], ["O", 0.3752, 0.9247, 0.6279], ["Sc", 0.9102, 0.8273, 0.7726], ["Mg", 0.5971, 0.3407, 0.5346], ["Mg", 0.1231, 0.9025, 0.3606], ["Sc", 0.8613, 0.6381, 0.4009], ["Sc", 0.5936, 0.7617, 0.7612], ["Mg", 0.6942, 0.4449, 0.3154], ["O", 0.0799, 0.4512, 0.5362], ["Sc", 0.3519, 0.0674, 0.4918], ["Mg", 0.45, 0.1424, 0.3375], ["Mg", 0.1552, 0.052, 0.2755], ["Mg", 0.2149, 0.0865, 0.8269], ["O", 0.9165, 0.5262, 0.2432], ["O", 0.313, 0.1545, 0.8918], ["O", 0.331, 0.1583, 0.571], ["Mg", 0.8434, 0.8541, 0.4578], ["O", 0.3959, 0.1306, 0.6881], ["O", 0.8109, 0.7632, 0.706], ["O", 0.1299, 0.1365, 0.6838], ["Sc", 0.9333, 0.4972, 0.5296], ["O", 0.0678, 0.2844, 0.3381], ["O", 0.884, 0.1402, 0.6403], ["O", 0.832, 0.3131, 0.711], ["O", 0.8266, 0.5472, 0.6789], ["O", 0.4582, 0.1821, 0.4212], ["O", 0.3352, 0.6208, 0.6617], ["Mg", 0.2173, 0.5333, 0.5982], ["O", 0.6993, 0.4615, 0.3988], ["O", 0.2299, 0.9441, 0.4262], ["Sc", 0.186, 0.2907, 0.6371], ["O", 0.1076, 0.908, 0.6227], ["Mg", 0.9771, 0.5883, 0.8033], ["Sc", 0.2423, 0.5889, 0.3066], ["O", 0.761, 0.5016, 0.5369], ["O", 0.5957, 0.8281, 0.6862], ["O", 0.0465, 0.7243, 0.3794], ["H", 0.8621, 0.5231, 0.2152], ["H", 0.1419, 0.4606, 0.2116], ["H", 0.6098, 0.0149, 0.232], ["H", 0.3942, 0.7399, 0.2202], ["H", 0.8613, 0.3658, 0.8516], ["H", 0.5927, 0.3421, 0.8417], ["H", 0.3221, 0.2294, 0.9079], ["H", 0.7907, 0.0789, 0.901]]}, "structure_after_r2scan": {"lattice_angstrom": [[12.271, 0.0, 0.0], [-6.135, 10.627, 0.0], [0.0, 0.0, 25.238]], "sites_fractional": [["Mo", 0.2264, 0.7099, 0.0623], ["Te", 0.8924, 0.3577, 0.9887], ["Te", 0.8956, 0.358, 0.1372], ["Mo", 0.409, 0.0256, 0.0643], ["Te", 0.0587, 0.6927, 0.9889], ["Te", 0.0604, 0.6892, 0.1388], ["Mo", 0.2288, 0.2073, 0.0638], ["Te", 0.8942, 0.8584, 0.9904], ["Te", 0.8932, 0.8581, 0.141], ["Mo", 0.4125, 0.5268, 0.0625], ["Te", 0.0615, 0.1893, 0.9891], ["Te", 0.063, 0.1945, 0.137], ["Mo", 0.5439, 0.842, 0.064], ["Te", 0.2285, 0.5268, 0.997], ["Te", 0.2292, 0.5276, 0.1235], ["Mo", 0.5462, 0.344, 0.0641], ["Te", 0.223, 0.0195, 0.0008], ["Te", 0.2254, 0.0246, 0.13], ["Mo", 0.7277, 0.7101, 0.0649], ["Te", 0.3956, 0.3591, 0.99], ["Te", 0.3954, 0.3606, 0.1382], ["Mo", 0.9107, 0.0243, 0.065], ["Te", 0.5631, 0.6944, 0.9889], ["Te", 0.56, 0.6913, 0.1386], ["Mo", 0.7277, 0.2069, 0.0642], ["Te", 0.3946, 0.86, 0.9888], ["Te", 0.3922, 0.8592, 0.1371], ["Mo", 0.9103, 0.525, 0.0631], ["Te", 0.5604, 0.1918, 0.9902], ["Te", 0.5616, 0.193, 0.1387], ["Mo", 0.0415, 0.8396, 0.0657], ["Te", 0.7277, 0.5274, 0.9993], ["Te", 0.7287, 0.5265, 0.1286], ["Mo", 0.0446, 0.3421, 0.062], ["Te", 0.7281, 0.0242, 0.0009], ["Te", 0.7271, 0.0239, 0.1296], ["Mg", 0.8174, 0.1026, 0.466], ["O", 0.5327, 0.7752, 0.3446], ["O", 0.5914, 0.3624, 0.7341], ["Mg", 0.9686, 0.1239, 0.3639], ["O", 0.3491, 0.3758, 0.6803], ["Mg", 0.9617, 0.6469, 0.3091], ["O", 0.5898, 0.3306, 0.6099], ["Mg", 0.0527, 0.2843, 0.5065], ["O", 0.0534, 0.5438, 0.3226], ["O", 0.479, 0.8171, 0.7987], ["Mg", 0.3833, 0.8244, 0.5102], ["O", 0.2184, 0.1405, 0.4746], ["O", 0.5327, 0.5815, 0.7619], ["Mg", 0.1087, 0.6088, 0.3969], ["O", 0.4285, 0.961, 0.4639], ["Mg", 0.6937, 0.0407, 0.5934], ["O", 0.8698, 0.4018, 0.8156], ["O", 0.7948, 0.038, 0.3416], ["Mg", 0.7158, 0.3009, 0.6463], ["Mg", 0.8116, 0.3441, 0.4098], ["O", 0.9948, 0.181, 0.4401], ["O", 0.2135, 0.9145, 0.5286], ["O", 0.8173, 0.7216, 0.6081], ["O", 0.2806, 0.6979, 0.5654], ["Sc", 0.9388, 0.3751, 0.2869], ["O", 0.6214, 0.0928, 0.759], ["O", 0.6152, 0.1155, 0.6432], ["Mg", 0.7967, 0.0383, 0.2613], ["Mg", 0.7181, 0.5268, 0.6143], ["Mg", 0.2402, 0.1171, 0.3947], ["O", 0.0958, 0.3853, 0.6472], ["O", 0.5973, 0.5517, 0.6571], ["Mg", 0.1939, 0.0223, 0.6827], ["Sc", 0.6869, 0.7665, 0.6383], ["O", 0.1486, 0.7368, 0.8103], ["O", 0.3051, 0.4256, 0.5805], ["O", 0.1335, 0.4521, 0.2468], ["O", 0.7246, 0.9205, 0.457], ["Sc", 0.8571, 0.7177, 0.5337], ["O", 0.5711, 0.2614, 0.8301], ["O", 0.5235, 0.3218, 0.3243], ["Sc", 0.1096, 0.1975, 0.7549], ["Sc", 0.56, 0.125, 0.4437], ["Sc", 0.6206, 0.8125, 0.5252], ["Sc", 0.8868, 0.8849, 0.3067], ["O", 0.481, 0.9825, 0.8678], ["Sc", 0.1493, 0.7485, 0.7296], ["O", 0.9136, 0.7433, 0.4581], ["Sc", 0.1848, 0.803, 0.5933], ["O", 0.6941, 0.6991, 0.5011], ["O", 0.2204, 0.7198, 0.4594], ["O", 0.4029, 0.7226, 0.2545], ["Sc", 0.687, 0.564, 0.7307], ["Mg", 0.6847, 0.886, 0.3804], ["O", 0.5291, 0.6914, 0.5913], ["O", 0.8698, 0.1708, 0.5376], ["Sc", 0.9484, 0.7565, 0.6622], ["O", 0.5369, 0.9053, 0.5561], ["O", 0.7463, 0.8556, 0.257], ["Mg", 0.5278, 0.567, 0.4802], ["Sc", 0.1029, 0.7901, 0.4691], ["Mg", 0.8821, 0.0526, 0.819], ["Mg", 0.6599, 0.6197, 0.3456], ["Mg", 0.4321, 0.5342, 0.6352], ["O", 0.1028, 0.1868, 0.5657], ["O", 0.0041, 0.8231, 0.2911], ["O", 0.9243, 0.1774, 0.7621], ["O", 0.7855, 0.099, 0.8653], ["Mg", 0.9777, 0.3604, 0.764], ["Mg", 0.4275, 0.6301, 0.39], ["Mg", 0.9458, 0.5021, 0.6727], ["O", 0.7838, 0.306, 0.3326], ["O", 0.5066, 0.0293, 0.3601], ["O", 0.1731, 0.3869, 0.7599], ["O", 0.8733, 0.4035, 0.6046], ["O", 0.2883, 0.241, 0.7832], ["O", 0.9409, 0.4951, 0.4471], ["Mg", 0.9411, 0.2889, 0.6024], ["Mg", 0.4245, 0.2013, 0.7627], ["O", 0.2913, 0.7635, 0.3421], ["Mg", 0.6929, 0.1204, 0.3433], ["O", 0.2539, 0.261, 0.2571], ["Sc", 0.7779, 0.1288, 0.7082], ["O", 0.9057, 0.2221, 0.2432], ["Sc", 0.2453, 0.5659, 0.4848], ["O", 0.2283, 0.3862, 0.474], ["Sc", 0.1993, 0.3687, 0.3912], ["O", 0.0583, 0.8566, 0.7281], ["O", 0.7329, 0.169, 0.4252], ["Mg", 0.463, 0.8738, 0.3113], ["O", 0.7895, 0.5703, 0.3425], ["O", 0.0546, 0.5416, 0.7381], ["O", 0.9635, 0.9402, 0.5204], ["Mg", 0.4867, 0.3398, 0.6689], ["O", 0.0025, 0.0686, 0.2779], ["Mg", 0.0415, 0.0528, 0.4592], ["Mg", 0.9173, 0.0468, 0.5717], ["O", 0.478, 0.3898, 0.4937], ["Mg", 0.6954, 0.2919, 0.7696], ["O", 0.529, 0.1709, 0.52], ["Mg", 0.3606, 0.4217, 0.7566], ["O", 0.5322, 0.5432, 0.4023], ["O", 0.3212, 0.4973, 0.3301], ["Mg", 0.1889, 0.5078, 0.7068], ["O", 0.0361, 0.0074, 0.3826], ["O", 0.6192, 0.0186, 0.2685], ["O", 0.3144, 0.299, 0.3759], ["O", 0.7741, 0.7912, 0.3704], ["Sc", 0.4006, 0.3945, 0.3025], ["Mg", 0.4673, 0.0119, 0.6971], ["Sc", 0.6143, 0.9859, 0.8234], ["Sc", 0.3369, 0.8679, 0.8111], ["O", 0.0293, 0.0303, 0.8068], ["Sc", 0.4369, 0.7839, 0.6225], ["O", 0.5536, 0.5602, 0.2824], ["O", 0.3279, 0.862, 0.7315], ["Mg", 0.4418, 0.1147, 0.8676], ["O", 0.8489, 0.6565, 0.7902], ["O", 0.076, 0.6862, 0.6542], ["Mg", 0.1345, 0.0208, 0.5601], ["Sc", 0.0862, 0.2571, 0.2613], ["O", 0.749, 0.9074, 0.5839], ["O", 0.3314, 0.0355, 0.8048], ["O", 0.2597, 0.0439, 0.3246], ["Sc", 0.2986, 0.2997, 0.5243], ["Mg", 0.3313, 0.8797, 0.4012], ["O", 0.0203, 0.687, 0.5422], ["Sc", 0.5048, 0.3628, 0.4105], ["Sc", 0.4567, 0.1215, 0.6007], ["O", 0.7404, 0.8976, 0.7936], ["O", 0.2233, 0.5419, 0.4051], ["Mg", 0.5687, 0.7246, 0.2718], ["O", 0.4408, 0.6736, 0.4759], ["O", 0.3666, 0.9255, 0.6235], ["Sc", 0.9049, 0.8344, 0.7721], ["Mg", 0.6062, 0.3574, 0.527], ["Mg", 0.1058, 0.887, 0.3576], ["Sc", 0.8483, 0.5856, 0.4172], ["Sc", 0.5821, 0.7658, 0.7561], ["Mg", 0.7041, 0.4063, 0.3091], ["O", 0.0803, 0.4511, 0.5354], ["Sc", 0.334, 0.0683, 0.4891], ["Mg", 0.4373, 0.1376, 0.3385], ["Mg", 0.1685, 0.0773, 0.2734], ["Mg", 0.2079, 0.0836, 0.8271], ["O", 0.8521, 0.4805, 0.2556], ["O", 0.3091, 0.1492, 0.8934], ["O", 0.3224, 0.1565, 0.5688], ["Mg", 0.8115, 0.8218, 0.4465], ["O", 0.3931, 0.1345, 0.6852], ["O", 0.7943, 0.7704, 0.7091], ["O", 0.1222, 0.1349, 0.6858], ["Sc", 0.9365, 0.5023, 0.5332], ["O", 0.0556, 0.2986, 0.3351], ["O", 0.8509, 0.1258, 0.6407], ["O", 0.8216, 0.3133, 0.711], ["O", 0.8228, 0.5587, 0.6798], ["O", 0.4291, 0.1712, 0.4176], ["O", 0.3253, 0.6136, 0.6602], ["Mg", 0.2091, 0.524, 0.5964], ["O", 0.6836, 0.397, 0.4243], ["O", 0.2132, 0.9419, 0.4235], ["Sc", 0.1872, 0.2855, 0.6359], ["O", 0.1006, 0.9091, 0.6225], ["Mg", 0.9684, 0.5926, 0.8032], ["Sc", 0.2396, 0.5967, 0.307], ["O", 0.7707, 0.517, 0.5372], ["O", 0.5858, 0.8359, 0.6818], ["O", 0.0303, 0.7097, 0.3855], ["H", 0.842, 0.5004, 0.2197], ["H", 0.1528, 0.4783, 0.2102], ["H", 0.6009, 0.0614, 0.241], ["H", 0.3835, 0.7328, 0.2186], ["H", 0.8508, 0.3663, 0.8507], ["H", 0.5863, 0.344, 0.8395], ["H", 0.3284, 0.2342, 0.9001], ["H", 0.7794, 0.0988, 0.9033]]}, "definitions": "The barrier for holes is the channel's valence edge less the insulator's, and that for electrons is the insulator's conduction edge less the channel's. By our own rule, the glass's valence edge passes over one filled level for every 20 anions, which in oxides usually puts it 0.2 to 0.7 eV under the highest, and with nitrogen can put it further. Its conduction edge passes over up to as many empty levels that are spread over fewer than ten atoms.", "run_times": ["r²SCAN and HSE06 on the channel in our DFT code, 2 runs (3 to 12 atoms): 17 to 235 s each on 16 vCPUs (AMD EPYC, Intel Xeon).", "melt, quench and vibrations of the glass with PET-MAD, 6 runs (121 atoms): 1,260 to 1,463 s each on 4 vCPUs (Intel Xeon).", "r²SCAN relaxation of the glass in our DFT code, 6 runs (121 atoms): 121 to 938 s each on 16 vCPUs (AMD EPYC).", "levels of the glass in our DFT code, once with HSE06 and twice with dielectric-dependent PBE0, 6 runs (121 atoms): 305 to 726 s each on 16 vCPUs (AMD EPYC, Intel Xeon).", "melt and quench of the film with PET-MAD, 16 runs (177 atoms): 2,925 to 3,679 s each on 4 vCPUs (AMD EPYC).", "relaxation of the sheet on the film with PET-MAD and D3, 16 runs (213 atoms): 441 to 1,087 s each on 4 vCPUs (AMD EPYC, Intel Xeon).", "r²SCAN+rVV10 relaxation of the stack in our DFT code, 16 runs (213 atoms): 95 to 365 s each on 16 vCPUs (AMD EPYC, Intel Xeon)."]}